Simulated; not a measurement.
{"formula": "La2HfO5", "space_group": "C2/c", "property": "elastic stiffness", "method": {"name": "r²SCAN, from the stresses under strains of about 1% with the atoms relaxed, at 0 K", "program": "dft", "known_error": "In our tests of r²SCAN on semiconductors and insulators without moments, the bulk modulus was typically 6% from the measured one (167 crystals), and the shear modulus 4%, mostly too high (57)."}, "notes": ["The constants are the independent ones, in Voigt's notation, with x along a and y in the plane of a and b.", "The first three moduli are a polycrystal's, as Hill's means of Reuss's and Voigt's bounds, and they give the sound speeds and the Debye temperature. The hydrostatic bulk modulus is a single crystal's, in the limit of zero pressure. The minimum conductivity is Cahill's estimate of what vibrations alone would carry in the same solid fully disordered, at high temperature, and isn't the crystal's.", "An elastically stable crystal can still have unstable vibrations.", "The values leave out spin–orbit coupling.", "The remaining notes are on the crystal's structure and ground state.", "The gap in r²SCAN is typically 20 to 30% too narrow, by our tests."], "caution": "The crystal's structure or ground state is in some doubt; see the notes after the results.", "structure": {"cell": {"a": 11.718, "b": 5.624, "c": 7.889, "beta": 110.5}, "sites": [["La", "8f", 0.1712, 0.4739, 0.3325], ["Hf", "4a", 0, 0, 0], ["O", "4e", 0, 0.1319, 0.25], ["O", "8f", 0.1367, 0.2475, 1.0347], ["O", "8f", 0.1473, 0.2409, 0.6031]], "relaxed_in": "r²SCAN", "starting_structure": "a calculated one from the Materials Project"}, "values": {"bulk_modulus_GPa": 146, "shear_modulus_GPa": 63.4, "young_modulus_GPa": 166, "poisson_ratio": 0.31, "elastically_stable": true, "elastic_constants_GPa": {"C11": 220, "C12": 83.0, "C13": 109, "C22": 262, "C23": 107, "C33": 247, "C44": 85.0, "C55": 62.3, "C66": 43.8, "C15": -0.7, "C25": -9.7, "C35": -18.4, "C46": -18.6}, "density_g_per_cm3": 7.31, "hydrostatic_bulk_modulus_GPa": 145, "bulk_modulus_bounds_GPa": [145, 147], "shear_modulus_bounds_GPa": [59.9, 67.0], "universal_anisotropy_index": 0.61, "bulk_over_shear_modulus": 2.31, "young_moduli_along_x_y_z_GPa": [166, 209, 171], "linear_compressibilities_along_x_y_z_per_TPa": [2.75, 2.17, 1.97], "longitudinal_sound_speed_km_per_s": 5.62, "transverse_sound_speed_km_per_s": 2.95, "mean_sound_speed_km_per_s": 3.29, "debye_temperature_K": 396, "minimum_lattice_thermal_conductivity_W_per_m_K": 1.0}, "ground_state": {"method": "r²SCAN", "program": "dft", "energy_above_hull_meV_per_atom": 49, "magnetic_order": "none"}, "notes_on_the_results": {"notes": ["The remaining notes are on the crystal's structure and ground state.", "The crystal's relaxation moved far from the starting structure.", "Another structure of this formula, one from the Materials Project in space group Pnma, lies 22 meV per atom below the crystal."]}, "run_times": {"this_property": ["r²SCAN relaxation in a fixed cell for the elastic constants, 9 runs (16 atoms, 72 k-points): from 9 s (2 steps) to 26 s (5 steps) on 16 vCPUs, summing to 2.8 min."]}}